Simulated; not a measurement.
{"formula": "Nb5WMn4", "space_group": "P4/mmm", "property": "Bader charges", "method": {"name": "r²SCAN, with Bader's analysis of the density", "program": "our DFT code", "known_error": "In our tests on over 100 crystals, our DFT code's and VASP's mean charges of an element differed by 0.01 e in the median, and by about 0.3 e at most, in perchlorates, where our DFT code's match a calculation with all the electrons."}, "notes": ["A Bader charge is not an oxidation state: in a salt it's usually smaller, and in an alloy it also counts how the atoms share the space.", "Our own script averages the atoms' charges, and gives any maximum of the density on a bond between two like atoms of a non-metal or metalloid to those atoms.", "Electrons between the atoms, as in an electride, count as an atom's unless the density has a maximum there.", "The values leave out spin–orbit coupling."], "values": {"mean_charges_e": {"Nb": 0.73, "W": -0.77, "Mn": -0.72}, "mean_basin_volumes_Å3": {"Nb": 14.3, "W": 18.5, "Mn": 14.5}}, "structure": {"cell": {"a": 3.089, "c": 15.509}, "sites": [["Nb", "1a", 0, 0, 0], ["Nb", "2g", 0, 0, 0.1958], ["Nb", "2g", 0, 0, 0.3923], ["W", "1d", 0.5, 0.5, 0.5], ["Mn", "2h", 0.5, 0.5, 0.0978], ["Mn", "2h", 0.5, 0.5, 0.2932]], "relaxed_in": "r²SCAN", "starting_structure": "a calculated one from the Alexandria database"}, "ground_state": {"method": "r²SCAN", "program": "our DFT code", "energy_above_hull_meV_per_atom": 92, "magnetic_order": "none"}, "run_times": {"this_property": ["Our DFT code, r²SCAN single point with Bader charges (10 atoms, 576 k-points): 33 s on 4 vCPUs (AMD EPYC)."]}}